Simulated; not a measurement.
{"formula": "LiGaCr4O8", "space_group": "F-43m", "property": "altermagnetism and spin splitting", "method": {"name": "r²SCAN+U (U = 1 eV on Cr)", "program": "dft", "known_error": "Its classing of a given order agreed with a second analysis for all 137 antiferromagnets in our tests, so it is as sure as the calculated order and structure."}, "notes": ["These values belong to the calculated collinear order, which may well not be the real one, and another order would have others.", "The remaining notes are on the crystal's structure and ground state.", "In our tests on oxides, the gap in r²SCAN with a U missed measured ones by 0.5 eV on average, and was about as often too wide as too narrow.", "r²SCAN+U can choose the wrong magnetic order, or give one to a crystal that really has none."], "caution": "The crystal's structure or ground state is in some doubt; see the notes after the results.", "values": {"is_altermagnet": false, "largest_spin_moment_within_a_sphere_μB": 2.39, "best_other_order_less_best_altermagnet_meV_per_magnetic_atom": -1.8}, "structure": {"cell": {"a": 8.258}, "sites": [["Li", "4a", 0, 0, 0], ["Ga", "4c", 0.25, 0.25, 0.25], ["Cr", "16e", 0.6281, 0.6281, 0.6281], ["O", "16e", 0.3811, 0.3811, 0.3811], ["O", "16e", 0.8636, 0.8636, 0.8636]], "relaxed_in": "r²SCAN+U (U = 1 eV on Cr)", "starting_structure": "a calculated one, made by putting other elements into a structure from the Materials Project or the Crystallography Open Database and relaxing it with the learned potential PET-OMat"}, "ground_state": {"method": "r²SCAN+U", "program": "dft", "energy_above_hull_meV_per_atom": 0, "magnetic_order": "antiferromagnetic"}, "notes_on_the_results": {"notes": ["In the calculated order, spins are opposed in 2/3 of the Cr–Cr pairs at 2.85 Å and in 2/3 at 2.99 Å. The real crystal's pattern can be another.", "It isn't an altermagnet, since a translation takes one spin's atoms to the other's, which makes the two spins' bands the same at every k-point. Of the orders that were searched, the best altermagnet lies 1.8 meV per Cr higher. That compares the best order of each sort on the structure and k-points of the search's rougher runs, and so leaves out what each gains by relaxing.", "The remaining notes are on the crystal's structure and ground state.", "In its magnetic order, a distortion strains the crystal by up to 0.3% and shifts atoms by up to 0.02 Å, which is averaged out in the structure that is given."]}}